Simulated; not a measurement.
{"material": "amorphous SiO₂/largely crystalline HfO₂ with an oxide layer of 50% Pr and 50% W", "family": "dipole layers between amorphous silica and largely crystalline hafnia", "design": {"dopant": "Pr", "codopant": "W", "share": 50}, "added_cations_1e14_per_cm2": {"Pr": 3.63, "W": 3.63}, "method": "Learned potentials made this structure. NEP89 quenched the two films, and PET-MAD relaxed them, and then, with every mass set to 25 u, melted the middle of the stack at 5000 K, held it at 3200 K for 4.5 ps, cooled it to 1400 K in 9 ps and then to 100 K, and relaxed it. r²SCAN in our DFT code at 500 eV (PAW, Γ point, dipole correction) then relaxed it for up to 12 steps, towards 0.12 eV/Å. Atoms tagged 0 stayed where the potentials put them, and those tagged 2 moved as one body. The undoped stacks' and crystalline oxides' values were calculated beforehand in our DFT code, with the same PAW files. A threshold shift is the vacuum step of a blank, which is the same stack with a layer of HfO₂, less this stack's. The learned potential is poor for open 4f shells, so it melted La in place of Pr, and only the DFT relaxation tells the two apart. There Pr is trivalent, with its 4f electrons held in the core, so their levels are left out of the gap.", "check_against_measurements": "This method missed its check: for six elements, differences between mean shifts were 0.32 V off, where 0.25 was allowed and predicting no change gives 0.44. That supports a large change's direction, and not its size. The other quantities are unchecked. No measured shift was compared for Pr. No measured shift was compared for W.", "limits": "There is no silicon channel, gate metal or fixed charge, and the layer was put at the interface by hand. The potentials have no explicit long-range electrostatics. PET-MAD's energies favour large dipoles more than r²SCAN's do, so it probably exaggerates differences between layers. The slab's free faces can set its gap. The melt's height is fixed by an assumed volume for each oxide, which the added thickness mostly repeats.", "note": "This is one small glass. Its step scatters from glass to glass by 0.6 to 1.2 V, depending on the layer, so only the mean of many is a prediction. A state's shares are as our DFT code divides it among the atoms, and another division would give other shares.", "caution": "Some of these results are doubtful; see the notes after them.", "zero_of_the_shifts": "The blank only adds HfO₂ to HfO₂, which should shift nothing, yet its vacuum step lies 0.26 ± 0.05 V from that of the stack with no layer, for an unknown cause. So the zero of these shifts is unsure by about that much, and those from the blank were mostly more negative than the measured ones.", "threshold_shift_of_all_cells_V": {"mean": -0.408, "standard_error": 0.081, "cells": 127, "mean_from_the_stack_with_no_layer": -0.145}, "r2SCAN": {"vacuum_step_hafnia_less_silica_eV": -0.33, "slab_gap_eV": 2.659, "highest_filled_state_shares": {"O": 0.95, "Si": 0.0, "Hf": 0.05, "W": 0.0, "Pr": 0.0}, "lowest_empty_state_shares": {"O": 0.39, "Si": 0.01, "Hf": 0.01, "W": 0.56, "Pr": 0.03}, "threshold_shift_V": -1.528, "largest_force_left_eV_per_angstrom": 0.097, "dopants": {"Pr": {"effective_coordination_number": 5.5, "oxygen_bond_angstrom": 2.427, "share_of_its_oxygens_on_Si": 0.45, "share_of_its_oxygens_on_Hf": 0.4}, "W": {"effective_coordination_number": 4.73, "oxygen_bond_angstrom": 1.843, "share_of_its_oxygens_on_Si": 0.32, "share_of_its_oxygens_on_Hf": 0.37}}, "Si_O_Si_bridges": 41, "oxygens_on_one_Si": 14, "O_O_bonds": 0}, "structure_from_the_learned_potentials": {"cell_angstrom": [10.5, 10.5, 30.0], "elements": "O O Si O Si O O O O O Si Si O O O O O O O Si O O Si O O O O O Si O O O O Si O Si O Si O O Si O O O Si O O O Si O Si Si Si Si Si O O O O O O O O O Si Si Si Si O Si O Si Hf O O O Hf Hf O O O O O O Hf Hf O O O O O O O O O O O O O O O Hf Hf O O Hf Hf O O Hf Hf O O O Hf O O Hf Hf Hf O Hf O O O O O Hf O O Hf Hf O Hf O O O O Hf Hf O O Hf Hf W O O Pr Pr O O W O W O Pr W O O O O O O O Pr O O O O O", "tags": "00010011011110000011101100110101000001010110010010111111110011111000000011221221212122212111122122222211211112222122112211212112221121111212111211111111111111111111111111", "positions_angstrom": [[3.497, 2.172, 6.24], [4.709, 10.22, 8.567], [0.591, 2.062, 8.602], [7.334, 2.477, 9.371], [2.102, 1.363, 6.25], [1.678, 7.81, 5.142], [0.652, 2.129, 10.205], [3.784, 4.264, 12.367], [9.574, 1.588, 8.258], [5.478, 8.577, 13.911], [6.966, 4.007, 9.679], [9.006, 5.518, 11.505], [5.723, 4.077, 10.707], [1.025, 2.388, 5.585], [9.637, 4.157, 6.333], [4.038, 8.484, 5.794], [7.383, 0.137, 8.209], [5.687, 0.768, 6.4], [5.169, 8.229, 10.385], [4.845, 5.141, 11.528], [9.623, 6.707, 10.568], [10.448, 8.305, 8.875], [4.868, 0.904, 9.644], [10.256, 4.837, 12.246], [1.365, 6.654, 7.523], [8.922, 6.267, 7.954], [7.743, 8.286, 9.537], [2.385, 7.888, 9.822], [2.509, 8.99, 5.9], [0.46, 7.078, 14.446], [2.26, 10.498, 5.375], [3.612, 1.024, 10.643], [4.19, 7.248, 8.171], [8.236, 1.189, 9.077], [9.948, 6.637, 5.608], [6.011, 10.142, 7.542], [7.526, 5.428, 5.913], [3.968, 7.397, 9.741], [5.747, 3.474, 6.315], [3.441, 10.029, 12.827], [4.978, 2.168, 6.855], [8.248, 4.579, 10.443], [8.056, 6.086, 12.659], [4.911, 2.234, 8.498], [9.001, 5.64, 6.462], [9.784, 7.717, 19.07], [5.216, 6.1, 6.275], [1.629, 1.094, 7.799], [3.038, 3.314, 13.449], [0.963, 3.523, 7.962], [3.855, 8.873, 13.915], [9.102, 7.407, 9.17], [2.654, 0.609, 11.923], [9.812, 9.068, 18.117], [6.62, 8.988, 10.605], [3.812, 5.974, 10.538], [5.594, 6.235, 12.379], [9.429, 8.52, 16.616], [6.573, 4.87, 8.368], [2.074, 9.091, 7.453], [2.411, 1.998, 12.74], [6.156, 0.13, 10.501], [9.003, 0.558, 10.429], [1.149, 0.068, 11.53], [10.352, 1.103, 11.234], [6.244, 4.941, 6.761], [4.938, 7.596, 6.803], [1.471, 7.997, 8.448], [6.199, 8.6, 7.075], [1.042, 6.544, 5.924], [1.518, 5.007, 5.64], [0.704, 3.779, 6.36], [1.165, 1.001, 19.538], [6.357, 5.298, 19.125], [6.279, 6.53, 23.042], [9.779, 4.007, 22.853], [6.277, 4.021, 20.77], [8.029, 5.415, 23.335], [8.025, 9.294, 24.788], [7.798, 10.41, 21.167], [6.279, 4.006, 22.851], [8.002, 5.331, 21.16], [2.779, 6.53, 23.044], [3.988, 5.112, 15.775], [4.528, 5.416, 23.334], [1.027, 0.167, 23.32], [8.032, 6.855, 24.855], [7.874, 2.758, 20.759], [9.778, 1.287, 23.034], [4.517, 7.865, 20.548], [2.954, 10.284, 19.124], [4.808, 2.655, 20.496], [4.505, 5.159, 21.137], [4.526, 9.295, 24.792], [4.529, 6.854, 24.858], [1.35, 7.649, 20.916], [6.276, 9.258, 22.839], [4.527, 4.041, 24.804], [9.779, 6.532, 23.033], [4.527, 1.599, 24.849], [9.779, 9.261, 22.837], [6.28, 8.005, 24.425], [4.287, 6.288, 19.296], [4.634, 4.237, 17.883], [2.779, 9.256, 22.838], [5.987, 5.405, 16.748], [9.841, 3.649, 20.755], [0.992, 5.068, 21.186], [2.659, 2.32, 19.196], [1.028, 5.415, 23.333], [9.779, 8.003, 24.42], [1.029, 4.041, 24.805], [1.028, 1.599, 24.851], [8.506, 10.024, 18.311], [2.779, 8.004, 24.425], [2.778, 1.282, 23.033], [6.389, 3.52, 15.749], [4.375, 1.146, 19.178], [9.779, 2.748, 24.432], [6.278, 2.748, 24.431], [0.445, 6.408, 17.0], [2.745, 3.699, 20.739], [8.027, 4.041, 24.807], [9.817, 5.025, 19.248], [2.777, 4.005, 22.849], [5.021, 7.052, 17.462], [1.998, 3.28, 16.676], [4.527, 0.166, 23.319], [1.024, 6.854, 24.855], [6.278, 1.282, 23.036], [8.025, 1.054, 19.585], [0.994, 6.39, 19.508], [8.028, 1.599, 24.853], [2.73, 9.001, 20.714], [1.265, 10.438, 21.164], [7.157, 2.295, 18.142], [4.507, 10.44, 21.174], [1.027, 9.294, 24.791], [8.174, 6.318, 19.289], [8.028, 0.169, 23.319], [6.089, 10.481, 19.061], [7.042, 7.962, 19.48], [6.13, 9.219, 20.752], [2.778, 2.748, 24.429], [7.199, 2.038, 16.37], [3.932, 2.755, 14.665], [9.143, 5.179, 15.246], [1.677, 6.226, 12.374], [2.734, 7.129, 16.228], [1.04, 2.591, 21.031], [7.172, 8.562, 12.043], [3.707, 3.331, 16.48], [3.097, 7.484, 13.49], [9.727, 6.789, 15.701], [4.48, 1.773, 17.191], [6.777, 8.822, 17.1], [6.817, 7.279, 13.51], [6.644, 0.428, 15.889], [9.885, 1.781, 12.591], [2.634, 7.429, 18.634], [8.202, 7.784, 14.616], [0.584, 9.979, 18.279], [2.625, 5.083, 19.294], [9.822, 1.899, 19.36], [10.225, 3.298, 14.153], [3.473, 9.121, 15.453], [6.226, 6.262, 14.915], [1.826, 4.295, 13.886], [8.872, 2.123, 15.853], [7.794, 6.419, 17.225]]}, "structure_after_r2SCAN": {"cell_angstrom": [10.5, 10.5, 30.0], "elements": "O O Si O Si O O O O O Si Si O O O O O O O Si O O Si O O O O O Si O O O O Si O Si O Si O O Si O O O Si O O O Si O Si Si Si Si Si O O O O O O O O O Si Si Si Si O Si O Si Hf O O O Hf Hf O O O O O O Hf Hf O O O O O O O O O O O O O O O Hf Hf O O Hf Hf O O Hf Hf O O O Hf O O Hf Hf Hf O Hf O O O O O Hf O O Hf Hf O Hf O O O O Hf Hf O O Hf Hf W O O Pr Pr O O W O W O Pr W O O O O O O O Pr O O O O O", "tags": "00010011011110000011101100110101000001010110010010111111110011111000000011221221212122212111122122222211211112222122112211212112221121111212111211111111111111111111111111", "positions_angstrom": [[3.497, 2.172, 6.24], [4.709, 10.22, 8.567], [0.591, 2.062, 8.602], [7.336, 2.485, 9.36], [2.102, 1.363, 6.25], [1.678, 7.81, 5.142], [0.615, 2.176, 10.202], [3.699, 4.338, 12.361], [9.574, 1.588, 8.258], [5.383, 8.627, 13.807], [6.919, 3.996, 9.686], [8.942, 5.538, 11.516], [5.647, 4.042, 10.687], [1.025, 2.388, 5.585], [9.637, 4.157, 6.333], [4.038, 8.484, 5.794], [7.383, 0.137, 8.209], [5.687, 0.768, 6.4], [5.158, 8.251, 10.373], [4.788, 5.142, 11.49], [9.628, 6.681, 10.56], [10.448, 8.305, 8.875], [4.856, 0.914, 9.632], [10.141, 4.813, 12.28], [1.365, 6.654, 7.523], [8.922, 6.267, 7.954], [7.739, 8.283, 9.538], [2.379, 7.912, 9.817], [2.509, 8.99, 5.9], [0.349, 7.13, 14.354], [2.26, 10.498, 5.375], [3.572, 1.054, 10.575], [4.19, 7.248, 8.171], [8.236, 1.189, 9.077], [9.948, 6.637, 5.608], [6.011, 10.142, 7.542], [7.526, 5.428, 5.913], [3.956, 7.417, 9.738], [5.747, 3.474, 6.315], [3.411, 10.07, 12.73], [4.978, 2.168, 6.855], [8.165, 4.606, 10.469], [8.004, 6.168, 12.634], [4.911, 2.234, 8.498], [9.001, 5.64, 6.462], [9.588, 7.851, 18.969], [5.216, 6.1, 6.275], [1.629, 1.094, 7.799], [2.938, 3.34, 13.396], [0.963, 3.523, 7.962], [3.764, 8.923, 13.836], [9.102, 7.409, 9.174], [2.608, 0.641, 11.848], [9.63, 9.192, 18.008], [6.607, 9.015, 10.595], [3.781, 5.976, 10.485], [5.567, 6.256, 12.286], [9.291, 8.633, 16.507], [6.573, 4.87, 8.368], [2.074, 9.091, 7.453], [2.381, 2.035, 12.64], [6.137, 0.159, 10.487], [8.98, 0.578, 10.434], [1.109, 0.092, 11.469], [10.323, 1.143, 11.242], [6.244, 4.941, 6.761], [4.938, 7.596, 6.803], [1.471, 7.997, 8.448], [6.199, 8.6, 7.075], [1.042, 6.544, 5.924], [1.518, 5.007, 5.64], [0.704, 3.779, 6.36], [0.965, 1.124, 19.432], [6.199, 5.395, 18.973], [6.066, 6.649, 22.93], [9.566, 4.126, 22.74], [6.086, 4.152, 20.66], [7.816, 5.534, 23.222], [7.812, 9.413, 24.676], [7.582, 10.532, 21.053], [6.066, 4.124, 22.738], [7.786, 5.464, 21.048], [2.566, 6.648, 22.931], [3.77, 5.228, 15.645], [4.315, 5.534, 23.222], [0.814, 0.286, 23.208], [7.819, 6.974, 24.742], [7.666, 2.878, 20.652], [9.565, 1.405, 22.922], [4.308, 8.001, 20.411], [2.756, 10.393, 19.021], [4.62, 2.786, 20.393], [4.314, 5.293, 21.011], [4.313, 9.414, 24.679], [4.316, 6.973, 24.745], [1.167, 7.76, 20.766], [6.063, 9.377, 22.726], [4.314, 4.16, 24.691], [9.566, 6.651, 22.92], [4.313, 1.718, 24.736], [9.566, 9.38, 22.724], [6.066, 8.123, 24.312], [4.065, 6.399, 19.172], [4.358, 4.477, 17.816], [2.566, 9.374, 22.725], [5.832, 5.54, 16.698], [9.64, 3.766, 20.65], [0.76, 5.184, 21.075], [2.476, 2.433, 19.102], [0.814, 5.534, 23.22], [9.566, 8.121, 24.307], [0.816, 4.16, 24.692], [0.815, 1.717, 24.738], [8.319, 10.138, 18.211], [2.566, 8.123, 24.313], [2.564, 1.401, 22.92], [6.073, 3.662, 15.709], [4.179, 1.252, 19.119], [9.565, 2.867, 24.32], [6.065, 2.866, 24.318], [0.296, 6.53, 16.934], [2.538, 3.812, 20.642], [7.814, 4.16, 24.694], [9.609, 5.134, 19.131], [2.564, 4.124, 22.737], [4.847, 7.194, 17.335], [1.798, 3.383, 16.554], [4.314, 0.285, 23.206], [0.81, 6.973, 24.742], [6.065, 1.401, 22.924], [7.829, 1.176, 19.478], [0.789, 6.497, 19.371], [7.815, 1.718, 24.74], [2.527, 9.126, 20.621], [1.054, 10.556, 21.05], [6.969, 2.421, 18.048], [4.312, 10.58, 21.056], [0.814, 9.412, 24.678], [7.989, 6.442, 19.186], [7.815, 0.288, 23.207], [5.885, 10.576, 18.931], [6.85, 8.072, 19.385], [5.926, 9.334, 20.64], [2.565, 2.867, 24.316], [6.875, 2.145, 16.284], [3.788, 2.8, 14.64], [9.037, 5.245, 15.188], [1.602, 6.173, 12.355], [2.569, 7.249, 16.118], [0.838, 2.709, 20.924], [7.164, 8.636, 12.033], [3.516, 3.49, 16.414], [2.99, 7.546, 13.426], [9.591, 6.881, 15.609], [4.357, 1.978, 17.149], [6.616, 8.93, 17.024], [6.719, 7.328, 13.456], [6.354, 0.513, 15.834], [9.868, 1.796, 12.608], [2.447, 7.501, 18.473], [8.088, 7.848, 14.571], [0.393, 10.119, 18.159], [2.4, 5.192, 19.22], [9.621, 2.015, 19.264], [10.11, 3.338, 14.201], [3.377, 9.225, 15.356], [6.087, 6.333, 14.837], [1.707, 4.295, 13.811], [8.521, 2.262, 15.683], [7.643, 6.55, 17.114]]}, "notes_on_the_results": {"known_limit": "Where our DFT code holds a lanthanide's 4f shell in the core, it uses pslibrary's PAW files with an added f projector. That projector was set by agreement with VASP, so a repeat in VASP isn't wholly independent. "}, "run_times": ["melt and quench of 2 cells with the learned potential PET-MAD, 64 runs (170 atoms): 2,576 to 5,684 s each on 4 vCPUs (AMD EPYC, Intel Xeon).", "r²SCAN relaxation in our DFT code, 128 runs (170 atoms): 158 to 1,750 s each on 16 vCPUs (AMD EPYC, Intel Xeon).", "HSE06 single point in our DFT code, 4 runs (170 atoms): 580 to 999 s each on 16 vCPUs (AMD EPYC, Intel Xeon)."]}